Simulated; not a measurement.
{"capacitor": "A film of wurtzite Ga₀.₆₇Sc₀.₃₃N (0001), 8 cation planes thick, at the polar bulk's lattice, between N-ended ZrN(111) electrodes", "model": "It's a periodic stack at 0 K, which starts as one domain with abrupt, coherent interfaces, though the search may move their outermost anions. One slab of the electrode joins the film's top to the next image's bottom, which shorts the capacitor. The cell's area is 28.4 Å², each plane has 3 of the film's cations, and the electrodes are strained onto it. The alloy is one ordered arrangement, with the same composition in every layer, and its rarer cations in zigzag chains of neighbours across the film, so its gap can differ from a random alloy's. Unless a change is named, the film starts stoichiometric, in whole bilayers. Polarisation is counted from the flat, layered form's, so it points to the metal-polar face.", "method": "Plane-wave PAW DFT in VASP 6.6.1 at 520 eV, with 5 irreducible k-points, Gaussian smearing of 0.15 eV and no spin. For each face the learned potential PET-MAD proposed structures, from a basin-hopping search of the registry and the outermost atoms' places, at one orientation of the electrode. Where it found several low ones, they were ranked by three DFT steps each, in a film of 6 cation planes whose middle was held as in the bulk. The whole stack's atoms and its third cell vector were then relaxed in r²SCAN+rVV10, with PET-MAD proposing the steps. Every other method is a single point on that structure. A barrier is the distance from the Fermi level to the film's band edge, extrapolated to its outermost cations along the straight line of the electrostatic potential at its middle's atoms, whose slope is the field. In a polar (001) fluorite that line is fitted with a tail from each face, which falls to 31% a plane, so its field is the one that the middle would have without the faces' distortions. r²SCAN+rVV10's edges are those of a crystal that repeats the film's middle, on a Γ-centred mesh and without spin–orbit coupling. Each other method's edges are those, moved by its difference from r²SCAN+rVV10 in the bulk. r²SCAN+rVV10, PBEsol, LDA and RPBE, whose gaps are too small, are each self-consistent in the whole stack. The values with HSE06's edges keep r²SCAN+rVV10's potential and Fermi level in the stack. The polarisation is the Berry phase of the crystal that repeats the middle, and the displacement field adds the electrons' response to the film's field, by PBEsol's optical permittivity. A layer's offset is null where it lacks a fifth or more of the bulk's anions. A contact is a pair within 1.2 times the sum of its covalent radii, and isn't a bond where anions lie between two metals.", "known_errors": "These ideal interfaces miss our marks against measured ones, which are rough, oxidised and full of defects. Our 52 barriers with HSE06's edges are a mean of 0.6 eV (28%) off, counting three that we couldn't calculate as wholly wrong, and their changes between electrodes 0.47 eV (94%), with 71% of signs right. In GaN the Fermi level always came out too near the valence band, by up to 1.2 eV. In our own tests, HSE06 in the whole stack differed from its edges alone by a mean of 0.15 eV, and by up to 0.7 (25%). An electrode twice as thick moved two stacks' barriers by up to 0.07 eV (3%), and Quantum ESPRESSO matched VASP's PBEsol barriers to a mean of 0.01 eV (under 1%). The barriers' changes on switching also miss our mark. Eight are a mean of 0.7 eV (130%) from measured ones, which is worse than guessing no change. SrRuO₃'s screening length on BaTiO₃ is 2.1 and 3.4 times two measured ones. An electrode twice as thick moved two stacks' changes by 0.05 eV (14 and 10%). Faces of nearly the same energy can have very different barriers, and the search can miss a lower one. Between HfO₂, Hf₀.₅Zr₀.₅O₂ and ZrO₂ on one electrode, beyond the usual shift between those films, 30% of the barriers differed by over 0.25 eV (14% of their mean), and the worst by 2.5 eV, which can reverse the change on switching. So such a difference may come from the face that was found, and not from the film or electrode.", "numerical_checks": "The relaxation took 5 DFT points, and left a largest force of 0.017 eV/Å. A single point with spin ended with no moment over 0.05 µB. A finer k-mesh moves PBEsol's barriers by up to 0.016 eV (0.5% of its gap), and the voltage across the film from -1.407 to -1.410 V (by 0%).", "the_film's_bulk": {"lattice": "stress-free", "atoms_in_its_cell": 12, "that_cell's_r²SCAN+rVV10_edges_A": [5.725, 5.725, 5.174], "angles_deg": [90.0, 90.0, 120.0], "gaps_eV": {"r²SCAN+rVV10": 3.49, "PBEsol": 3.05, "LDA": 3.09, "RPBE": 3.19, "HSE06": 4.32}, "the_polar_phase's_r²SCAN+rVV10_polarisation_across_the_film_uC_per_cm2": 114.9, "its_PBEsol_optical_permittivity": 6.32}, "the_electrodes": {"crystal": "rock-salt ZrN", "face": "N-ended ZrN(111)", "r²SCAN+rVV10_bulk_a_b_c_A": [4.577, 4.577, 4.577], "principal_strains_to_fit_the_film_percent": [2.1, 2.1], "atomic_planes": 11, "atoms_in_its_first_plane": {"N": 3}}, "on_switching": {"about": "The downward state is the upward one inverted. Each polarity has its own lowest interfaces, so these include any change in their bonding or registry, which a real electrode may not follow. The effective screening length is ε₀ times the barrier's change over the displacement field's, and is negative where that bonding outweighs the imperfect screening.", "either_electrode": {"electron_barrier_with_the_polarisation_pointing_away_less_towards_it_eV": {"r²SCAN+rVV10": 1.54, "PBEsol": 1.41, "LDA": 1.41, "RPBE": 1.44, "the_methods_agree_in_sign": "yes", "PBEsol_on_a_finer_k-mesh": 1.41}, "r²SCAN+rVV10_effective_screening_length_A": 0.066}}, "polarised_upwards": {"outcome": "It stays polar, with 95% of the bulk's polarisation across its middle.", "between_the_outermost_cation_planes_A": 17.95, "barriers_at_the_bottom_and_top_eV": {"HSE06's edges on r²SCAN+rVV10's line-up": {"for_electrons": [3.27, 1.72], "for_holes": [0.98, 2.52]}, "r²SCAN+rVV10": {"for_electrons": [2.94, 1.39], "for_holes": [0.47, 2.02]}, "PBEsol": {"for_electrons": [2.65, 1.25], "for_holes": [0.32, 1.72]}, "LDA": {"for_electrons": [2.71, 1.3], "for_holes": [0.3, 1.71]}, "RPBE": {"for_electrons": [2.75, 1.32], "for_holes": [0.35, 1.79]}, "PBEsol_on_a_finer_k-mesh": {"for_electrons": [2.64, 1.23], "for_holes": [0.33, 1.74]}}, "upward_field_in_the_film_MV_per_cm": {"r²SCAN+rVV10": -8.6, "PBEsol": -7.8, "LDA": -7.9, "RPBE": -8.0}, "r²SCAN+rVV10_in_the_middle": {"upward_polarisation_of_its_structure_at_no_field_uC_per_cm2": 108.7, "upward_displacement_field_uC_per_cm2": 103.9, "strain_across_the_film_percent": -0.3}, "r²SCAN+rVV10_cation_planes_from_the_bottom": {"height_A": [0.0, 2.52, 5.1, 7.68, 10.26, 12.83, 15.39, 17.95], "cations'_offset_above_their_layer's_anions_A": [0.52, 0.52, 0.54, 0.55, 0.55, 0.54, 0.53, 0.54], "that_offset_in_the_bulk_A": [0.58, 0.58, 0.58, 0.58, 0.58, 0.58, 0.58, 0.58], "states_at_the_Fermi_level_per_eV_and_cation": [4.6e-05, 1.3e-05, 4e-06, 4.8e-06, 1.8e-05, 0.00014, 0.00068, 0.0032], "cations'_mean_Bader_charge_e": [1.69, 1.71, 1.7, 1.7, 1.7, 1.7, 1.7, 1.72]}, "r²SCAN+rVV10_interfaces": {"bottom": {"outermost_cations_to_the_electrode's_first_plane_A": 3.39, "that_plane's_buckling_A": 0.22, "outermost_non-metals'_heights_beyond_those_cations_A": {"N": [0.09, 0.73, 0.73]}, "contacts_from_the_film_to_the_electrode": [{"pair": "N–Zr", "per_nm2": 7.0, "shortest_and_mean_A": [2.08, 2.08]}, {"pair": "Ga–Zr", "per_nm2": 14.1, "shortest_and_mean_A": [3.35, 3.38]}, {"pair": "Sc–Zr", "per_nm2": 7.0, "shortest_and_mean_A": [3.42, 3.42]}], "Bader_charge_of_the_electrode's_nearer_half_e_per_nm2": 3.56, "outermost_non-metals'_mean_Bader_charges_e": {"N": -1.71}, "search": "PET-MAD relaxed 192 structures, and DFT tried 2. In J/m² over the chosen one they had 0.00, 0.15 in r²SCAN+rVV10, roughly, and 0.00, 0.16 on PET-MAD."}, "top": {"outermost_cations_to_the_electrode's_first_plane_A": 2.02, "that_plane's_buckling_A": 0.01, "outermost_non-metals'_heights_beyond_those_cations_A": {"N": [-0.55, -0.53, -0.53]}, "contacts_from_the_film_to_the_electrode": [{"pair": "Ga–N", "per_nm2": 7.0, "shortest_and_mean_A": [1.98, 1.98]}, {"pair": "Sc–N", "per_nm2": 3.5, "shortest_and_mean_A": [2.11, 2.11]}, {"pair": "Ga–Zr", "per_nm2": 21.1, "shortest_and_mean_A": [3.49, 3.5]}, {"pair": "Sc–Zr", "per_nm2": 10.6, "shortest_and_mean_A": [3.6, 3.61]}], "Bader_charge_of_the_electrode's_nearer_half_e_per_nm2": -3.81, "outermost_non-metals'_mean_Bader_charges_e": {"N": -1.69}, "search": "PET-MAD relaxed 192 structures, and DFT tried 2. In J/m² over the chosen one they had 0.00, 0.28 in r²SCAN+rVV10, roughly, and 0.00, 0.30 on PET-MAD."}}, "r²SCAN+rVV10_structure": {"formula": "N42Sc8Ga16Zr15", "cell_A": [[5.725, 0.0, 0.0], [-2.862, 4.958, 0.0], [-2.733, 1.658, 35.942]], "atoms_x_y_z_A": "N -1.09 4.96 -8.47; N 4.64 1.66 -8.41; N 1.77 3.30 -8.41; Zr 2.68 4.95 -6.98; Zr -0.10 3.25 -6.93; Zr 2.77 1.70 -6.93; N 0.73 4.95 -6.07; N 0.88 1.54 -6.06; N 3.74 3.41 -6.06; Zr 1.74 0.00 -4.28; N 2.71 1.60 -3.46; N -0.15 3.36 -3.46; N 2.83 4.96 -3.24; Zr 1.76 3.28 -2.81; Zr 4.63 1.68 -2.81; N 4.64 1.76 -0.73; N 1.77 3.20 -0.73; N 1.90 0.00 -0.09; Sc 5.63 0.00 -0.01; Ga 2.81 1.68 0.00; Ga -0.06 3.28 0.01; N 0.08 3.14 1.94; N 2.94 1.82 1.94; N 5.57 0.00 2.11; Sc 1.95 0.00 2.34; Ga 4.74 1.69 2.61; Ga 1.88 3.27 2.61; N 4.68 1.77 4.55; N 1.82 3.20 4.55; N 1.99 0.01 4.57; Sc 5.68 0.01 5.03; Ga -0.02 3.30 5.13; Ga 2.84 1.67 5.13; N 0.05 3.22 7.10; N 2.91 1.75 7.10; N 5.63 0.01 7.20; Sc 1.94 0.01 7.66; Ga -0.97 1.69 7.69; Ga 1.89 3.29 7.69; N 4.68 1.75 9.66; N 1.82 3.22 9.66; N 1.96 0.01 9.82; Sc 5.64 0.01 10.24; Ga -0.02 3.28 10.27; Ga 2.85 1.70 10.27; N 0.05 3.21 12.23; N 2.92 1.76 12.23; N 5.63 0.01 12.42; Sc 1.96 0.01 12.79; Ga -0.98 1.71 12.86; Ga 1.88 3.26 12.86; N 4.66 1.78 14.81; N 1.80 3.19 14.81; N 1.99 0.01 14.96; Sc 5.64 0.01 15.27; Ga -0.02 3.27 15.45; Ga 2.85 1.70 15.45; N 5.58 0.00 17.39; N 0.05 3.20 17.42; N 2.91 1.77 17.42; Sc 1.89 0.00 17.86; Ga 4.76 1.65 17.99; Ga 1.89 3.31 17.99; N 4.75 1.66 19.97; N 1.89 0.00 19.97; N 1.89 3.31 19.97; Zr 5.71 0.00 20.91; Zr -0.02 3.31 20.93; Zr 2.84 1.65 20.93; N 0.95 4.96 22.30; N 0.94 1.66 22.30; N 3.80 3.31 22.30; Zr 1.90 3.31 23.67; Zr 1.89 0.00 23.67; Zr 4.77 1.65 23.67; N 2.85 1.66 24.94; N 2.85 4.96 24.95; N -0.01 3.31 24.95; Zr 0.94 1.65 26.19; Zr -1.90 3.30 26.20; Zr 3.83 0.01 26.20"}}, "notes_on_the_results": {"doubts": ["In this stack, the bottom electrode's plane 2, counted from the film, rearranged, with atoms 0.7 Å (rms) from its crystal's sites."]}, "run_times": ["r²SCAN+rVV10 relaxation of the film's bulk crystal in VASP (12 atoms): 2,626 s on 32 vCPUs (AMD EPYC).", "r²SCAN+rVV10, PBEsol, LDA, RPBE, TASK band edges of the film's bulk crystal in VASP (12 atoms): 239 s on 32 vCPUs (AMD EPYC).", "HSE06 band edges of the film's bulk crystal in VASP (12 atoms): 3,749 s on 32 vCPUs (AMD EPYC).", "r²SCAN+rVV10 Berry phases and PBEsol optical permittivity of the film's bulk crystal in VASP (12 atoms): 886 s on 32 vCPUs (AMD EPYC).", "r²SCAN+rVV10 relaxation of an electrode's bulk crystal in VASP (8 atoms): 993 s on 16 vCPUs (AMD EPYC).", "search for an interface's structure with the learned potential PET-MAD, 2 runs (57 atoms): 179 to 352 s each on 32 vCPUs (AMD EPYC, Intel Xeon).", "first relaxation of a capacitor with the learned potential PET-MAD, 4 runs (69 to 81 atoms): 7 to 13 s each on 8 vCPUs (AMD EPYC, Intel Xeon).", "r²SCAN+rVV10 relaxation of a capacitor in VASP, with steps from PET-MAD, 4 runs (69 to 81 atoms): 1,338 to 2,594 s each on 32 vCPUs (AMD EPYC).", "r²SCAN+rVV10 single point of a capacitor in VASP, with Bader charges by critic2 (81 atoms): 1,044 s on 32 vCPUs (Intel Xeon).", "PBEsol, LDA, RPBE single points of a capacitor in VASP (81 atoms): 979 s on 32 vCPUs (AMD EPYC).", "PBEsol single point of a capacitor in VASP (81 atoms): 801 s on 32 vCPUs (Intel Xeon).", "r²SCAN+rVV10 single point of a capacitor with spin in VASP (81 atoms): 2,382 s on 32 vCPUs (AMD EPYC).", "r²SCAN+rVV10 band edges and Berry phase of a crystal that repeats the film's middle in VASP (12 atoms): 72 s on 32 vCPUs (Intel Xeon)."]}